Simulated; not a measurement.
{"material": "amorphous Ti₅₈Nb₄₂ oxide", "family": "optical oxide films and glasses", "design": {"base": "Ti", "second": "Nb", "second_percent": 42, "third": null, "third_percent": 0, "fourth": null, "fourth_percent": 0}, "nominal_atomic_percent": {"Nb": 13.08, "O": 68.85, "Ti": 18.07}, "method": "One cell of this glass, which learned potentials quenched from the melt and DFT then relaxed. One cell's values scatter about the glass's. Springs kept the hot anions from pairing. So fast a quench leaves more disorder than a real glass has, and the composition may really crystallise or unmix. VASP then calculated the cells in r²SCAN+rVV10 at one k-point, without spin. A cell counts as relaxed if no force is over 0.15 eV/Å. A learned potential proposes how the ions follow a strain or a field, and directions in which it slides are pinned. That can leave one cell's modulus a fifth too high. The moduli are Voigt's averages, an upper bound. Neighbours are counted within 1.32 times the cation's usual distance to its three nearest anions, and their means are over the cations. The mean bond length averages each kind of bond's median. The formation energy is from the elements' crystals and molecules, whose runs had their own cutoff and k-meshes, with no correction. The electrons' responses are plain r²SCAN's. The spectrum is of independent electrons on a finer mesh, with the empty bands raised by HSE06's shift. Tauc's line is fitted where α is 30,000 to 200,000 per cm, and no gap is given where it ends well below the cells' lowest transitions. The index is at 633 nm, from ε∞ in a finite field, with that spectrum's dispersion.", "check_against_measurements": {"summary": "Against measurements on dense films and bulk glasses of oxides and oxynitrides, this method's mean error, and its root-mean-square error in a change, were: density 1% low and 5% (45 cases); Young's modulus 18% low and 21% (29 cases); index 1% high and 3% (34 cases); dielectric constant κ 3% low and 37% (76 cases); Tauc gap 13% low and 23% (31 cases, and 1 with no value). Over amorphous materials of all sorts, they were 1% high and 2% for 50 bond lengths, and 1% high and 13% for 53 coordination numbers. No formation energy or thermal conductivity was compared.", "properties": {"density": {"bar": "met", "least_change_taken_as_resolved": "12%"}, "Young's modulus": {"bar": "missed, with an error in a change of 21% (23% among films), against a bar of 11% and 64% for predicting no change", "least_change_taken_as_resolved": "26%"}, "refractive index": {"bar": "missed, with an error in a change of 4.1% among films, against a bar of 3.5% and 19% for predicting no change", "least_change_taken_as_resolved": "7%"}, "dielectric constant κ": {"bar": "missed, with an error in a change of 37% (45% among films), against a bar of 15% and 90% for predicting no change", "least_change_taken_as_resolved": "57%"}, "Tauc gap": {"bar": "missed, with an error in a change of 23%, against a bar of 9% and 39% for predicting no change", "least_change_taken_as_resolved": "26%"}, "mean bond length": {"bar": "missed, with an error in a change of 2.7% among films, against a bar of 2% and 22% for predicting no change", "least_change_taken_as_resolved": "4%"}, "mean coordination number": {"bar": "missed, with an error in a change of 13% (15% among films), against a bar of 10% and 69% for predicting no change", "least_change_taken_as_resolved": "17%"}}}, "atoms_in_the_cell": {"Nb": 14, "O": 71, "Ti": 18}, "density_g_per_cm3": 4.107, "youngs_modulus_gpa": 86.025, "mean_coordination": 5.469, "mean_bond_length_angstrom": 1.94, "formation_energy_ev_per_atom": -3.071, "static_dielectric_constant": 25.05, "refractive_index": 2.284, "tauc_gap_ev": 4.154, "bulk_modulus_gpa": 75.515, "shear_modulus_gpa": 32.83, "electronic_dielectric_constant": 4.92, "hse06_gap_between_levels_at_gamma_ev": 4.088, "failures": [], "structure_from_the_learned_potential": {"cubic_cell_side_angstrom": 11.058, "positions_angstrom": {"Nb": [[7.43, 1.363, 0.859], [8.729, 6.967, 3.469], [5.573, 3.586, 7.147], [2.417, 8.015, 3.323], [4.791, 3.723, 10.785], [4.313, 10.218, 0.687], [1.564, 0.744, 10.04], [9.722, 1.897, 8.391], [7.222, 0.32, 6.319], [4.499, 3.14, 2.835], [0.464, 4.087, 6.775], [10.516, 9.655, 5.433], [0.527, 1.603, 1.864], [11.018, 9.305, 8.561]], "O": [[0.254, 3.175, 8.626], [4.996, 3.239, 8.906], [8.113, 1.513, 5.115], [4.041, 8.766, 10.46], [8.785, 2.884, 9.561], [3.267, 0.125, 5.799], [8.355, 5.807, 4.86], [3.965, 2.923, 6.36], [7.018, 9.699, 7.332], [7.11, 0.456, 2.434], [7.307, 4.402, 8.11], [1.168, 9.13, 4.591], [1.332, 2.289, 6.461], [2.672, 7.467, 6.343], [2.928, 0.29, 0.221], [9.941, 8.059, 4.29], [2.745, 3.853, 3.257], [6.967, 4.013, 5.793], [9.764, 2.813, 6.716], [9.978, 8.043, 0.548], [8.821, 3.545, 3.633], [4.322, 2.425, 1.04], [3.38, 9.438, 7.814], [1.892, 5.017, 5.714], [1.32, 6.43, 3.316], [4.651, 4.861, 1.373], [0.908, 9.906, 6.916], [6.483, 2.989, 2.666], [11.046, 3.746, 4.834], [9.782, 5.965, 2.231], [0.304, 5.42, 10.735], [3.618, 9.154, 4.55], [7.759, 6.971, 7.168], [6.117, 10.575, 4.807], [0.292, 3.645, 2.219], [3.72, 6.813, 8.902], [9.762, 8.84, 7.044], [4.68, 10.241, 2.498], [1.986, 1.148, 2.645], [1.753, 4.96, 8.16], [10.929, 0.436, 8.984], [4.022, 7.019, 3.258], [6.072, 1.578, 6.967], [0.1, 0.022, 0.68], [6.651, 2.941, 10.965], [4.433, 1.622, 3.885], [1.492, 9.826, 9.782], [8.384, 0.045, 11.022], [2.664, 1.299, 8.682], [8.576, 0.628, 7.679], [7.131, 5.748, 2.685], [0.945, 7.753, 8.709], [10.358, 1.335, 3.239], [2.428, 8.838, 1.772], [9.173, 9.94, 2.291], [1.049, 2.368, 10.96], [5.718, 0.123, 0.132], [10.093, 5.326, 7.022], [5.168, 4.671, 3.901], [4.734, 5.306, 6.908], [8.563, 10.063, 5.031], [8.675, 4.706, 0.551], [10.572, 0.441, 5.487], [9.361, 9.184, 9.459], [9.058, 2.287, 1.223], [8.744, 6.108, 9.702], [6.624, 8.038, 9.437], [7.317, 8.27, 3.19], [2.99, 4.201, 10.398], [5.55, 7.396, 0.911], [5.962, 5.351, 10.239]], "Ti": [[4.447, 10.863, 4.22], [7.698, 10.042, 3.433], [5.347, 6.252, 2.319], [7.007, 4.278, 3.893], [9.7, 9.903, 0.601], [7.732, 4.542, 9.977], [3.062, 5.924, 7.14], [9.809, 6.279, 0.155], [2.766, 8.425, 9.098], [7.948, 8.478, 8.187], [2.871, 1.6, 6.83], [1.265, 4.169, 9.896], [9.535, 3.899, 2.032], [9.806, 2.081, 4.814], [2.576, 9.33, 6.112], [5.305, 7.178, 10.163], [1.321, 4.685, 3.841], [8.272, 5.338, 6.742]]}}, "structure_relaxed_by_dft": {"cubic_cell_side_angstrom": 11.007, "positions_angstrom": {"Nb": [[7.258, 1.282, 0.846], [8.741, 7.044, 3.146], [5.605, 3.631, 7.095], [2.384, 7.981, 3.275], [4.757, 3.799, 10.763], [4.332, 9.904, 0.683], [1.717, 0.663, 9.976], [9.733, 1.85, 8.348], [7.171, 0.256, 6.397], [4.546, 3.188, 2.834], [0.466, 4.1, 6.703], [10.396, 9.563, 5.405], [0.706, 1.461, 1.836], [10.969, 9.25, 8.591]], "O": [[0.157, 3.243, 8.63], [4.953, 3.453, 8.848], [8.054, 1.367, 5.04], [4.017, 8.756, 10.121], [8.627, 2.731, 9.442], [3.098, 0.223, 5.599], [8.241, 5.922, 4.673], [3.999, 2.885, 6.31], [6.943, 9.682, 7.5], [6.941, 0.519, 2.485], [7.314, 4.466, 8.042], [1.132, 9.005, 4.548], [1.313, 2.309, 6.511], [2.592, 7.559, 6.67], [2.965, 0.147, 0.287], [9.874, 8.001, 4.205], [2.771, 3.809, 3.335], [6.99, 4.05, 5.711], [9.75, 2.749, 6.63], [9.358, 7.811, 1.147], [8.746, 3.501, 3.678], [4.282, 2.465, 1.056], [3.444, 9.641, 7.641], [1.867, 5.092, 5.665], [1.328, 6.402, 3.177], [4.554, 4.959, 1.38], [0.824, 9.878, 6.861], [6.489, 3.133, 2.54], [0.028, 3.732, 4.769], [9.78, 5.625, 2.314], [0.324, 5.488, 10.708], [3.578, 9.097, 4.547], [7.686, 7.0, 7.149], [6.018, 10.543, 4.897], [0.457, 3.608, 2.088], [3.818, 6.706, 8.814], [9.673, 8.804, 7.125], [4.695, 10.122, 2.509], [2.043, 0.928, 2.792], [1.778, 4.909, 8.124], [10.933, 0.423, 9.036], [4.008, 6.995, 3.36], [6.156, 1.643, 7.049], [0.107, 10.882, 0.774], [6.546, 2.891, 10.846], [4.549, 1.657, 3.857], [1.643, 9.758, 9.585], [8.279, 10.868, 0.061], [2.781, 1.35, 8.659], [8.719, 0.507, 7.547], [7.08, 5.876, 2.475], [0.929, 7.694, 8.691], [10.315, 1.66, 3.05], [2.503, 8.744, 1.679], [9.179, 10.108, 2.509], [1.121, 2.26, 10.925], [5.676, 10.974, 0.137], [10.019, 5.318, 6.898], [5.209, 4.749, 3.882], [4.729, 5.309, 6.719], [8.431, 9.887, 5.172], [8.771, 4.466, 0.514], [10.524, 0.37, 5.166], [9.428, 8.952, 9.645], [8.888, 2.133, 1.121], [8.675, 6.05, 9.763], [6.659, 7.975, 9.509], [7.257, 8.373, 3.073], [2.937, 4.198, 10.397], [5.233, 7.682, 0.933], [6.001, 5.386, 10.329]], "Ti": [[4.392, 10.852, 4.141], [7.59, 10.078, 3.521], [5.277, 6.382, 2.262], [7.023, 4.451, 3.805], [9.555, 9.802, 0.799], [7.687, 4.454, 9.916], [3.037, 5.845, 7.04], [9.692, 6.11, 0.28], [2.815, 8.34, 8.707], [7.953, 8.42, 8.243], [2.879, 1.61, 6.786], [1.231, 4.186, 9.872], [9.579, 3.596, 2.078], [9.685, 2.072, 4.789], [2.528, 9.406, 6.037], [5.234, 7.181, 10.088], [1.261, 4.625, 3.651], [8.215, 5.413, 6.559]]}}, "run_times": ["melt and quench on the learned potential PET-MAD-S 1.6 (with VASP's single points, to correct its pressure), 6 runs (96 to 103 atoms): 5,205 to 8,844 s each on 4 vCPUs (AMD EPYC).", "r²SCAN+rVV10 relaxation in VASP, 6 runs (96 to 103 atoms): 437 to 2,668 s each on 16 vCPUs (AMD EPYC).", "r²SCAN response to a field in VASP, 4 runs (96 to 103 atoms): 1,576 to 2,802 s each on 16 vCPUs (AMD EPYC, Intel Xeon).", "r²SCAN+rVV10 force constants in VASP, 4 runs (96 to 103 atoms): 619 to 1,381 s each on 16 vCPUs (AMD EPYC, Intel Xeon).", "r²SCAN+rVV10 elastic constants in VASP, 5 runs (96 to 103 atoms): 1,448 to 2,903 s each on 16 vCPUs (AMD EPYC).", "HSE06 levels in VASP, 4 runs (96 to 103 atoms): 172 to 397 s each on 16 vCPUs (AMD EPYC, Intel Xeon).", "r²SCAN optical spectrum in VASP, 4 runs (96 to 103 atoms): 632 to 1,243 s each on 16 vCPUs (AMD EPYC, Intel Xeon).", "r²SCAN+rVV10 elastic constants in VASP, with no result: 960 s on 16 vCPUs (AMD EPYC)."]}